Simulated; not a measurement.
{"formula": "Li2CaRuCl8", "space_group": "P-1", "property": "orbital make-up of the electronic states", "method": {"name": "r²SCAN+rVV10, with Löwdin's projections of the states", "program": "our DFT code", "known_error": "In our tests on 61 crystals, our DFT code and VASP agreed within 0.05 eV on a centre and 1 point on a share nine times in ten, but another choice of orbitals often changes a share by 10 to 60% of itself, and typically moves a centre by 0.1 eV, or by 0.3 for an early metal's d and 0.7 for a metal's p."}, "notes": ["Our DFT code projects the states on free atoms' orbitals, made orthogonal by Löwdin's method, and our own script averages over energy, so counts and shares are approximate.", "A shell's centre is the mean energy of the middle 80% of its filled states, over all its element's atoms, and its marks are the means around their 10% and 90% points. Its count includes its share of the bonds, so a formally empty shell has one too.", "Energies are from the valence-band top, and states are counted down to −12 eV, or −17 for Cl 3p. A shell may have gaps between its marks, so its centre is a mean and needn't be a level. Weight in a distant band can pull a mark far out, and the centre too.", "The shares of the highest filled and the lowest empty state are means over any states that are degenerate with them. Those within 0.3 eV can differ, since a flatter band nearby can outweigh that state.", "The rest of the states lies in shells that aren't named, such as most elements' outer s, or in no orbital, as between the atoms. Most metals' empty p shells aren't projected on, so their neighbours' counts and shares take in part of that weight.", "The empty d shell of Ca is projected on for the shares, and not for the counts.", "The d shell of Ca is wide enough to take in part of the neighbours' states, so its weight in the filled states can be too high.", "The remaining notes are on the crystal's structure and ground state.", "Without a U, the gap in r²SCAN+rVV10 of a compound with moments on an open d shell can be several times too narrow.", "r²SCAN+rVV10 can choose the wrong magnetic order, or give one to a crystal that really has none."], "caution": "The crystal's structure or ground state is in some doubt; see the notes after the results.", "values": {"filled_shells": {"Ru 4d": {"electrons_per_atom": 6.3, "centre_eV": -3.25, "lower_mark_eV": -5.0, "upper_mark_eV": -0.3}, "Cl 3p": {"electrons_per_atom": 5.5, "centre_eV": -2.39, "lower_mark_eV": -4.4, "upper_mark_eV": -1.1}}, "shares_within_0.3_eV_of_the_valence_band_top_percent": {"Ru 4d": 64, "Cl 3p": 33, "Ca 3d": 1, "the rest": 2}, "shares_within_0.3_eV_of_the_conduction_band_bottom_percent": {"Ru 4d": 67, "Cl 3p": 31, "the rest": 2}, "shares_of_the_highest_filled_state_percent": {"Ru 4d": 62, "Cl 3p": 37, "the rest": 1}, "shares_of_the_lowest_empty_state_percent": {"Ru 4d": 69, "Cl 3p": 28, "the rest": 2}}, "structure": {"cell": {"a": 6.22, "b": 6.309, "c": 7.736, "alpha": 69.71, "beta": 87.72, "gamma": 77.86}, "sites": [["Li", "2i", 0.456, 0.3318, 0.191], ["Ca", "1a", 0, 0, 0], ["Ru", "1b", 0, 0, 0.5], ["Cl", "2i", 0.0852, 0.2582, 0.2114], ["Cl", "2i", 0.1323, 0.2157, 0.6506], ["Cl", "2i", 0.3429, 0.7696, 0.5228], ["Cl", "2i", 0.4043, 0.7336, 0.0727]], "relaxed_in": "r²SCAN+rVV10", "starting_structure": "a calculated one from the Alexandria database"}, "ground_state": {"method": "r²SCAN+rVV10", "program": "our DFT code", "energy_above_hull_meV_per_atom": 49, "magnetic_order": "antiferromagnetic"}, "notes_on_the_results": {"notes": ["The remaining notes are on the crystal's structure and ground state.", "The ground state leaves out spin–orbit coupling, which is strong on Ru, and can change or remove the moments, and with them the order and any gap."]}, "run_times": {"this_property": ["Our DFT code, r²SCAN+rVV10 single point with density of states, 2 runs (24 atoms, 60 k-points, 400-point k-mesh for the density of states, spin-polarised): 84 s to 2.7 min each on 16 vCPUs.", "Of these, the runs added for the analysis of the shells (methods run: r²SCAN+rVV10) used 44 vCPU-minutes.", "Of these, the runs added for the analysis of the band edges (methods run: r²SCAN+rVV10) used 22 vCPU-minutes.", "A calculation may also rest on runs that weren't added for it."]}}